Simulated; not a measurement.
{"formula": "HfTiMoO6", "space_group": "P4_2nm", "property": "altermagnetism and spin splitting", "method": {"name": "r²SCAN+U (U = 1.4 eV on Ti and 2.7 eV on Mo)", "program": "dft", "known_error": "Its classing of a given order agreed with a second analysis for all 137 antiferromagnets in our tests, so it is as sure as the calculated order and structure."}, "notes": ["These values belong to the calculated collinear order, which may well not be the real one, and another order would have others.", "In the calculated order, spins are opposed in half of the Mo–Mo pairs at 4.71 Å and in half at 5.74 Å. The real crystal's pattern can be another.", "The values leave out spin–orbit coupling.", "The remaining notes are on the crystal's structure and ground state.", "The gap in r²SCAN+U may be too narrow, but a U on Mo or W can also open a gap in a crystal that is really a metal.", "r²SCAN+U can choose the wrong magnetic order, or give one to a crystal that really has none."], "structure": {"cell": {"a": 4.709, "c": 9.355}, "sites": [["Hf", "2a", 0, 0, 0], ["Ti", "2a", 0, 0, 0.3373], ["Mo", "2a", 0, 0, 0.6691], ["O", "4c", 0.1905, 0.1905, 0.4957], ["O", "4c", 0.1978, 0.1978, 0.1741], ["O", "4c", 0.2056, 0.2056, 0.8325]], "relaxed_in": "r²SCAN+U (U = 1.4 eV on Ti and 2.7 eV on Mo)", "starting_structure": "a calculated one from the Alexandria database"}, "values": {"is_altermagnet": false, "largest_spin_moment_within_a_sphere_μB": 1.12}, "ground_state": {"method": "r²SCAN+U", "program": "dft", "energy_above_hull_meV_per_atom": 57, "magnetic_order": "antiferromagnetic"}, "notes_on_the_results": {"notes": ["It isn't an altermagnet, since a translation takes one spin's atoms to the other's, which makes the two spins' bands the same at every k-point. Of the orders that were searched, the best altermagnet lies 3.9 meV per Mo higher."]}}